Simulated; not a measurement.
{"formula": "CaAgScSe3", "space_group": "Cmcm", "property": "spin–orbit splittings at the band edges", "method": {"name": "r²SCAN with spin–orbit coupling", "program": "dft", "known_error": "In our tests on 11 semiconductors with no atom heavier than tellurium, r²SCAN's split-off energies were typically 5% under the measured ones (in Carrier and Wei, arXiv:cond-mat/0403409), while its gaps are usually too narrow, and its spin splittings have had only one test against measurement (Sakano et al., arXiv:1205.3005)."}, "notes": ["The bands, and so the gap, were made self-consistent with spin–orbit coupling, with no atom moved.", "The crystal has an inversion, which with time reversal keeps every level twofold, so no band's spins are split.", "Coordinates of k are in the reciprocal axes of the conventional cell.", "The remaining notes are on the crystal's structure and ground state.", "r²SCAN puts Cu's and Ag's filled d levels too high, so such a compound's gap is typically 0.6 to 1.1 eV too narrow, and can close."], "caution": "Some of these results are doubtful; see the notes after them.", "values": {"r²SCAN_gap_without_the_coupling_eV": 1.23, "r²SCAN_gap_with_the_coupling_eV": 1.15, "valence_top_at": "Γ", "conduction_bottom_at": "zone-boundary point k = (0, 1, 0)", "valence_spin_splitting_meV": 0, "valence_spin_splitting_coefficient_α_eV_Å": 0, "conduction_spin_splitting_meV": 0, "conduction_spin_splitting_coefficient_α_eV_Å": 0}, "structure": {"cell": {"a": 3.975, "b": 13.295, "c": 10.426}, "sites": [["Ag", "4c", 0, 0.4731, 0.25], ["Ca", "4c", 0, 0.7611, 0.25], ["Sc", "4a", 0, 0, 0], ["Se", "4c", 0, 0.0984, 0.25], ["Se", "8f", 0, 0.3609, 0.0511]], "relaxed_in": "r²SCAN", "starting_structure": "a calculated one from the Open Quantum Materials Database"}, "ground_state": {"method": "r²SCAN", "program": "dft", "energy_above_hull_meV_per_atom": 99, "magnetic_order": "none"}, "notes_on_the_results": {"notes": ["Without the coupling, the valence edge at Γ has three levels within 325 meV. With it, the second pair of levels there lies 127 meV lower than the first, and the third 477 meV lower. The closest fit to one threefold level has a split-off energy of 299 meV. That doesn't count as a value, since levels so far apart may be unrelated, and fit by chance.", "Without the coupling, the conduction edge isn't a threefold level that lies clear of the other bands, so it gets no split-off energy."]}, "run_times": {"this_property": ["r²SCAN+SOC single point with band energies (12 atoms, 48 k-points, with a search for the band edges over many further k-points): 15 s on 16 vCPUs (AMD EPYC)."]}}